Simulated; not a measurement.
{"formula": "Tl3WF7", "space_group": "R3m", "property": "effective masses", "method": {"name": "r²SCAN+U without spin–orbit coupling or phonons, as the bare bands' conductivity masses, averaged over each edge's carriers at 300 K", "program": "The DFT code and BoltzTraP2 26.3.1", "known_error": "We have no test on magnets, whose masses depend strongly on the functional and the U."}, "notes": ["A carrier's mass is the harmonic mean over directions.", "The distance to the next band is the least at one k-point, among the states within 0.1 eV of the edge.", "A density-of-states mass is that of one band with both spins which would hold as many carriers.", "Spin–orbit coupling on its heavy atoms can change the masses markedly.", "The moments are held in their order, which a real crystal may have lost at 300 K. Another order, even of nearly the same energy, can halve or double a heavy mass.", "These masses can depend strongly on the U, and with the same U two codes differed by a quarter in one of our tests. Real carriers in such a crystal may hop as small polarons, which are left out.", "Coordinates of k are in the reciprocal axes of the conventional cell.", "The remaining notes are on the crystal's structure and ground state.", "The gap in r²SCAN+U may be too narrow, but a U on Mo or W can also open a gap in a crystal that is really a metal.", "The magnetic orders were compared without spin–orbit coupling, which is strong on W, and can change which is lowest.", "r²SCAN+U can choose the wrong magnetic order, or give one to a crystal that really has none."], "caution": "The crystal's structure or ground state is in some doubt; see the notes after the results.", "structure": {"cell": {"a": 8.044, "c": 10.942}, "sites": [["Tl", "9b", 0.1567, 0.8433, 0], ["W", "3a", 0, 0, 0.6275], ["F", "3a", 0, 0, 0.438], ["F", "9b", 0.112, 0.888, 0.7411], ["F", "9b", 0.1905, 0.8095, 0.2397]], "relaxed_in": "r²SCAN+U (U = 3 eV on W)", "starting_structure": "a calculated one from the Alexandria database"}, "values": {"electron_mass_mₑ": 0.81, "electron_masses_by_direction_mₑ": {"in the ab plane": 0.68, "along c": 1.3}, "electron_density_of_states_mass_mₑ": 0.55, "effective_density_of_conduction_states_at_300_K_per_cm3": 1e+19, "conduction_bottom_at": "zone-boundary point k = (0, 0, 1.5)", "distance_to_the_next_conduction_band_of_its_spin_eV": 1.96, "distance_to_the_conduction_bottom_of_the_other_spin_eV": 0.08, "hole_mass_mₑ": 1.8, "hole_masses_by_direction_mₑ": {"in the ab plane": 1.5, "along c": 3.3}, "hole_density_of_states_mass_mₑ": 1.8, "effective_density_of_valence_states_at_300_K_per_cm3": 6.1e+19, "valence_top_at": "Γ", "distance_to_the_next_valence_band_of_its_spin_eV": 0.0, "distance_to_the_valence_top_of_the_other_spin_eV": 1.98}, "ground_state": {"method": "r²SCAN+U", "program": "dft", "energy_above_hull_meV_per_atom": 0, "magnetic_order": "ferromagnetic", "kind_of_order_is_decided_in_this_method": false}, "notes_on_the_results": {"notes": ["Two bands of one spin meet at the valence top, to within 5 meV.", "The remaining notes are on the crystal's structure and ground state.", "The magnetic order is undecided, since the lowest states are too close to rank with confidence.", "The gap depends on the order: in r²SCAN+U and on the same k-points, another state, with opposed spins and no net moment, has a gap that is 0.15 eV wider."]}, "run_times": {"this_property": ["r²SCAN+U single point with band energies, 5 runs (11 atoms, 256 k-points, spin-polarised): from 21 s to 53 s (both of those: bands at 320 k-points) on 16 vCPUs, summing to 2.8 min.", "BoltzTraP2, band interpolation and Boltzmann transport (11 atoms, 4 bands, 257 irreducible k-points): 3 s on 4 vCPUs (Intel Xeon).", "Together these used 45 vCPU-minutes."]}}